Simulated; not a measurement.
{"formula": "Tb4FeGa12", "space_group": "Im-3m", "property": "surface energy and work function", "of": {"face": "(1 0 0)", "terminations": ["Tb4Ga2, with Ga at 0.34 Å beneath it as cut", "Ga, with FeGa8 at 1.80 Å beneath it as cut"]}, "method": {"name": "r²SCAN on a slab", "program": "our DFT code", "known_error": "In our r²SCAN tests on four faces of Fe and Ni, work functions were 0.25 to 1.0 eV too low, and Fe's mean surface energy matched measurement; other magnets' are untested."}, "notes": ["The slab was started in the crystal's magnetic order, and no other was tried at the face.", "The surface stress is rough: in our test on one face of a metal, it went from 0.8 to 1.9 N/m with the mesh and the thickness.", "The moments are sizes, for each element's outermost atoms, however deep those lie. Each is within a sphere whose radius is about 0.4 of its atom's shortest bond, so a change in that bond at the face changes the value by that alone.", "The cut breaks 27.3 Tb–Ga (3.02 to 3.04 Å), 10.9 Ga–Ga (2.79 to 3.02 Å) and 2.7 Fe–Ga (2.48 Å) bonds per nm², for the two new faces together.", "The slab's two sides differ, so its energy and stress are their means, and any pair of numbers is in the order of the terminations.", "The slab is bare and stoichiometric. A learned potential (PET-OMat) chose its cut and starting positions, from which r²SCAN relaxed it, with its middle held. A reconstruction may have been missed, and no other thickness was tried.", "The remaining notes are on the crystal's structure and ground state.", "Tb is calculated as trivalent, with its 4f electrons held in the core, so their moment and levels are left out. Its PAW file is pslibrary's, regenerated with an added f projector that was set by agreement with VASP.", "r²SCAN puts the magnetic metals Cr, Fe and Co too low in energy beside many of their compounds, so one that has been made can seem unstable, most of all where that element is among its competing phases.", "r²SCAN can give a metal moments that are too large, or that the real one lacks, and can choose the wrong order."], "caution": "Some of these results are doubtful; see the notes after them.", "structure": {"cell": {"a": 8.552}, "sites": [["Tb", "8c", 0.25, 0.25, 0.25], ["Fe", "2a", 0, 0, 0], ["Ga", "12d", 0.25, 0, 0.5], ["Ga", "12e", 0.2897, 0, 0]], "relaxed_in": "r²SCAN", "starting_structure": "a measured one from the Crystallography Open Database", "slab": {"atoms": 51, "thickness_A": 12.8, "surface_cell": {"a": 8.55, "b": 8.55, "gamma": 90.0}}}, "values": {"mean_surface_energy_J_per_m2": 1.33, "work_function_eV": [3.0, 4.43], "mean_tensile_surface_stress_averaged_over_directions_N_per_m": 1.0, "outer_atoms_move_out_from_slab_middle_A": [{"Tb": -0.12, "Ga": -0.13}, {"Ga": -1.17}], "moment_within_spheres_of_topmost_atoms_μB": [{"Fe": 2.58}, {"Fe": 1.99}], "their_moment_within_spheres_in_the_crystal_μB": [{"Fe": 2.39}, {"Fe": 2.39}]}, "ground_state": {"method": "r²SCAN", "program": "our DFT code", "energy_above_hull_meV_per_atom": 9, "magnetic_order_without_4f_moments": "ferromagnetic"}, "notes_on_the_results": {"notes": ["Relaxing forms new Ga–Ga bonds of 2.55 Å in place of severed ones.", "It moves Ga atoms by up to 1.2 Å, so the values are of a face that has rearranged, and may no longer end as it was cut.", "Another cut of this face gives 1.19 J/m², as the mean of its two sides."]}, "run_times": {"this_property": ["The learned potential PET-OMat, first guess at the structure, which DFT may not use (17 atoms): 8 s on 4 vCPUs (AMD EPYC).", "The learned potential PET-OMat, screening and relaxations of candidate slabs, 4 runs: from 43 s (at most 96 atoms, 1 face) to 87 s (at most 96 atoms, 6 faces) on 16 vCPUs, summing to 4.7 min.", "Our DFT code, r²SCAN relaxation in a fixed cell, 5 runs (spin-polarised, cell with vacuum): from 1.8 min (34 atoms, 25 k-points, 6 steps) to 4.6 min (68 atoms, 15 k-points, 7 steps) on 16 vCPUs, summing to 17 min.", "Our DFT code, r²SCAN single point, 9 runs (spin-polarised): from 84 s (17 atoms, 704 k-points) to 9.7 min (85 atoms, 25 k-points, cell with vacuum) on 16 vCPUs, summing to 32 min.", "Together these used 14 vCPU-hours.", "These runs were for 5 cuts of its faces together."]}}